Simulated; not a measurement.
{"formula": "Zr2Co3Ru", "space_group": "P6_3/mmc", "property": "magnetic moments under pressure", "method": {"name": "r²SCAN, from cells of slightly less and more volume with the shape and atoms relaxed, at 0 K", "program": "dft", "known_error": "In our tests of r²SCAN on three strongly magnetic metals, the net moment's fall with pressure was within 12% of the measured one in two of them, but three times too small in YFe₂, and in 29 crystals whose d ln m/d ln V was 1 or more, another meta-GGA found no magnetic order in half, and typically differed by a factor of two in the rest."}, "notes": ["The remaining notes are on the crystal's structure and ground state.", "r²SCAN puts the magnetic metals Cr, Fe and Co too low in energy beside many of their compounds, so one that has been made can seem unstable, most of all where that element is among its competing phases.", "r²SCAN can give a metal moments that are too large, or that the real one lacks, and can choose the wrong order."], "caution": "The crystal's structure or ground state is in some doubt; see the notes after the results.", "structure": {"cell": {"a": 4.847, "c": 8.613}, "sites": [["Zr", "4f", "1/3", "2/3", 0.0718], ["Co", "6h", 0.8297, 0.6594, 0.25], ["Ru", "2a", 0, 0, 0]], "relaxed_in": "r²SCAN", "starting_structure": "a calculated one from the Alexandria database"}, "values": {"log_moment_slope_with_log_volume": 1.79, "hydrostatic_bulk_modulus_GPa": 166}, "ground_state": {"method": "r²SCAN", "program": "dft", "energy_above_hull_meV_per_atom": 112, "magnetic_order": "antiferromagnetic", "kind_of_order_is_decided_in_this_method": false}, "notes_on_the_results": {"notes": ["With 2% less and more volume (steps of 0.02 in ln V), and the shape and atoms relaxed, in the same magnetic order, the pressure changes by +3.47 and −3.19 GPa, which is a bulk modulus of 166 GPa. Each 1% of volume changes a by 0.22% and c by 0.55%.", "The integral of the spin density's size, which is 0.98 μB per atom, changes by −3.71% when squeezed and by +3.45% when stretched, so d ln m/d ln V is 1.79.", "The remaining notes are on the crystal's structure and ground state.", "Another structure of this formula, one built by analogy with a form of Zr₂FeCo₃, in space group R-3m, lies 13 meV per atom below the crystal.", "The magnetic order is undecided, since the lowest states are too close to rank with confidence.", "In its magnetic order, a distortion shifts atoms by up to 0.02 Å, which is averaged out in the structure that is given."]}, "run_times": {"this_property": ["r²SCAN relaxation in a fixed cell, 7 runs (24 atoms, 300 k-points, spin-polarised): from 94 s (2 steps) to 2.8 min (3 steps) on 16 vCPUs (Intel Xeon), summing to 15 min."]}}